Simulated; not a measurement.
{"formula": "Ti2WPd", "space_group": "P4/mmm", "property": "relaxed structure and formation energy", "method": {"name": "r²SCAN", "program": "our DFT code", "known_error": "On alloys and other crystals with few anions or none in our tests, it missed measured formation enthalpies by 0.05 eV per atom and volumes by 1.5% on average. Its competing phases and elements may have used any of our builds. Put on one zero, their energies agreed within 0.13 meV per atom in nine of ten, but about one magnetic run in fifty ended in another state."}, "notes": ["A learned potential took the relaxation's first steps, and DFT finished it. No distortion of lower symmetry was looked for, except any that an order of spins or orbitals brings, so the crystal may be unstable against one.", "The values with spin–orbit coupling rest on a further run, with no atom moved. All the others leave it out. In our tests on six compounds, our DFT code and VASP differed by 0.01 eV per atom on average in the coupling's effect on the formation energy.", "The hull is built from a list of measured and predicted phases of these elements, in the same method. Most of those were relaxed by a learned potential and then loosely by DFT, which in a few left the potential's cell as it was.", "In our tests the cohesive energies of 22 transition metals missed by 0.4 eV per atom on average, and a compound carries its elements' errors in proportion.", "The states at the Fermi level are averaged over about 0.1 eV.", "The formation energy is relative to ω-Ti (lower in r²SCAN than its usual form), bcc W and fcc Pd (ferromagnetic in r²SCAN, unlike the real metal; the moments lower that metal by about 10 meV per Pd atom)."], "values": {"formation_energy_eV_per_atom": -0.286, "energy_above_hull_meV_per_atom": 66, "cohesive_energy_eV_per_atom": 5.65, "band_gap_eV": 0.0, "states_at_fermi_level_per_eV_per_atom": 0.61, "unenhanced_sommerfeld_coefficient_mJ_per_K2_per_mol_of_atoms": 1.45, "density_g_per_cm3": 10.31, "volume_Å3_per_atom": 15.54, "magnetic_order": "none", "formation_energy_with_spin_orbit_eV_per_atom": -0.275, "band_gap_with_spin_orbit_eV": 0.0, "states_at_fermi_level_with_spin_orbit_per_eV_per_atom": 0.63, "dimensions_of_bonding": 3, "is_polar": false, "nearest_neighbours_Å": {"Ti–Pd": 2.72, "Ti–W": 2.72}, "neighbours": {"Ti": "4 W at 2.72 Å, 4 Pd at 2.72 Å and 6 Ti (4 at 3.13 and 2 at 3.18 Å)", "W": "8 Ti at 2.72 Å, 4 Pd at 3.13 Å and 2 W at 3.18 Å", "Pd": "8 Ti at 2.72 Å, 4 W at 3.13 Å and 2 Pd at 3.18 Å"}, "lowest_mixture_of_other_formulas": [{"formula": "Ti2Pd", "space_group": "I4/mmm", "share_of_atoms": 0.609, "formation_energy_eV_per_atom": -0.453, "structure_is_from": "the Materials Project"}, {"formula": "TiW4", "space_group": "R-3m", "share_of_atoms": 0.312, "formation_energy_eV_per_atom": -0.085, "structure_is_from": "our own calculations"}, {"formula": "Ti2Pd3", "space_group": "Cmcm", "share_of_atoms": 0.078, "formation_energy_eV_per_atom": -0.616, "structure_is_from": "the Materials Project"}], "energy_above_that_mixture_meV_per_atom": 65}, "structure": {"cell": {"a": 4.423, "c": 3.177}, "sites": [["Ti", "2e", 0, 0.5, 0.5], ["W", "1a", 0, 0, 0], ["Pd", "1c", 0.5, 0.5, 0]], "relaxed_in": "r²SCAN", "before_relaxation": {"source": "a calculated one from the Alexandria database", "space_group": "P4/mmm", "cell": {"a": 4.456, "c": 3.174}, "sites": [["Ti", "2e", 0, 0.5, 0.5], ["W", "1a", 0, 0, 0], ["Pd", "1c", 0.5, 0.5, 0]]}}, "notes_on_the_results": {"notes": ["The crystal lies 66 meV per atom above another structure of this formula, one from OQMD in space group P4/mmm too but with its atoms arranged differently. That structure has a formation energy of −0.352 eV per atom and 15.7 Å³ per atom, and is listed with 4 atoms in its primitive cell. On its own mesh of k-points, that structure's gap is zero in r²SCAN.", "No lower state came from starting with parallel or opposed spins."]}, "run_times": {"relaxation_and_ground_state": ["The learned potential PET-MAD, first guess at the structure, which DFT may not use (4 atoms): 13 s on 4 vCPUs (Intel Xeon).", "Our DFT code, r²SCAN single point, 17 runs: from 3 s (4 atoms, 504 k-points, light settings) to 11 s (8 atoms, 252 k-points, spin-polarised, light settings) on 4 vCPUs (AMD EPYC), summing to 1.7 min.", "Our DFT code, r²SCAN relaxation (4 atoms, 588 k-points, 5 steps): 7 s on 4 vCPUs (AMD EPYC).", "Our DFT code, r²SCAN relaxation (4 atoms, 3,328 k-points, 5 steps): 11 s on 16 vCPUs (Intel Xeon).", "Our DFT code, r²SCAN single point with band energies (4 atoms, 686 k-points, bands at 328 k-points): 6 s on 4 vCPUs (AMD EPYC).", "Our DFT code, r²SCAN single point with density of states (4 atoms, 2,662 k-points): 10 s on 4 vCPUs (Intel Xeon).", "Our DFT code, r²SCAN+SOC single point with density of states (4 atoms, 2,662 k-points): 30 s on 16 vCPUs (Intel Xeon).", "Together these used 20 vCPU-minutes."]}}